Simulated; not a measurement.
{"formula": "YNbO4", "space_group": "I4_1/a", "property": "quasiparticle band gap", "method": {"name": "G₀W₀ from r²SCAN, without phonons or spin–orbit coupling, but for the values that name the coupling", "program": "dft", "known_error": "In our tests on 47 oxides of early transition metals, G₀W₀ from r²SCAN was nearly always too wide: by 0.3 eV on average against ten band gaps, and by 1.2 against 37 edges of absorption. With Ti, V or Cr that is probably partly because our basis is incomplete."}, "notes": ["For the gap with spin–orbit coupling, each band edge is moved as the coupling moves it in r²SCAN.", "Excitons absorb light below this gap: by some tens of meV in a covalent semiconductor, by up to several tenths of an eV in an oxide, and by 1 to 4 eV where molecular ions or separate groups, such as NO₂⁻ or VO₄³⁻, hold them.", "The DFT code gives the quasiparticle levels, and our own scripts extrapolate them in plane waves and k-points and interpolate them onto a denser mesh of k-points.", "Coordinates of k are in the reciprocal axes of the conventional cell.", "The remaining notes are on the crystal's structure and ground state.", "A measured crystal that otherwise matches it is reported with a distortion to a lower symmetry, which the calculated one lacks."], "structure": {"origin_choice": 2, "cell": {"a": 5.198, "c": 10.983}, "sites": [["Y", "4a", 0, 0.25, 0.125], ["Nb", "4b", 0, 0.25, 0.625], ["O", "16f", 0.1774, 0, 0.2853]], "relaxed_in": "r²SCAN", "starting_structure": "a calculated one from the Materials Project"}, "values": {"band_gap_eV": 6.01, "gap_type": "indirect", "valence_top_at": "zone-boundary point k = (0, 0, 1)", "conduction_bottom_at": "near k = (0.55, 0.43, 0.06)", "least_direct_gap_eV": 6.18, "least_direct_gap_at": "zone-boundary point k = (0, 0, 1)", "numerical_error_eV": 0.07, "quasiparticle_weight_at_valence_top": 0.77, "quasiparticle_weight_at_conduction_bottom": 0.8, "gap_between_the_same_states_in_r²SCAN_eV": 4.36, "gap_between_the_same_states_with_bare_exchange_eV": 15.0, "band_gap_with_spin_orbit_eV": 6.01, "least_direct_gap_with_spin_orbit_eV": 6.18}, "measured": ["Measured on YNbO4 (C2/c): band gap 4.1 eV.", "Measured on YNbO4 (monoclinic fergusonite, C2/c): band gap 4.55 eV (powder, UV-vis diffuse reflectance).", "Measured on YNbO4 (C2/c): band gap 4.1 eV (powder, absorption edge and luminescence excitation)."], "ground_state": {"method": "r²SCAN", "program": "dft", "energy_above_hull_meV_per_atom": 0, "band_gap_eV": 4.36, "magnetic_order": "none"}, "notes_on_the_results": {"notes": ["On 32 k-points, with the screening and the empty bands cut off at 100 eV, G₀W₀'s gap is an unconverged 5.79 eV. Extrapolating the mesh, from 16 and 32 points, changes that by −0.01 eV. Extrapolating the basis, by runs with harder PAW files and cutoffs of up to 260 eV on a coarser mesh, and by a remainder that is fitted to higher cutoffs in small cells, changes it by +0.22 eV. The numerical error is about ±0.07 eV, mostly from the basis.", "Spin–orbit coupling changes r²SCAN's gap by under 0.02 eV."]}, "run_times": {"this_property": ["G₀W₀@r²SCAN quasiparticle energies with their ground state, 5 runs (12 atoms): from 12 s (16 k-points, 385 bands, 100 eV screening cutoff) to 67 s (16 k-points, 762 bands, 165 eV screening cutoff) on 4 vCPUs (AMD EPYC), summing to 2.6 min.", "G₀W₀@r²SCAN quasiparticle energies with their ground state (12 atoms, 16 k-points, 1,460 bands, 260 eV screening cutoff): 73 s on 16 vCPUs (AMD EPYC).", "r²SCAN single point with band energies, 2 runs (12 atoms, 75 k-points): 5 s (bands at 5 k-points) and 5 s (bands at 3 k-points) on 4 vCPUs (AMD EPYC).", "r²SCAN+SOC single point with band energies (12 atoms, 75 k-points, with a search for the band edges over many further k-points): 13 s on 16 vCPUs (AMD EPYC).", "Together these used 34 vCPU-minutes."]}}